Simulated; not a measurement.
{"formula": "IrTeI", "space_group": "P2_1/m", "property": "Mössbauer parameters", "of": {"nucleus": "193Ir"}, "method": {"name": "r²SCAN+rVV10", "program": "dft", "known_error": "These runs use's own PAW data, which differ from the ground state's."}, "notes": ["Spin–orbit coupling is left out, which can move the gradients at and beside Ir, Te and I. In our tests it moved some heavy elements' by next to nothing, and Bi's in Bi₂Se₃ by over half."], "caution": "The crystal's structure or ground state is in some doubt; see the notes after the results.", "values": {"sites": {"Ir": {"isomer_shift_mm_per_s": -0.77, "quadrupole_splitting_mm_per_s": 1.04, "Vzz_1e21_V_per_m2": 6.11, "asymmetry": 0.8, "Vzz_axis": "along a"}}}, "structure": {"cell": {"a": 6.125, "b": 3.914, "c": 6.985, "beta": 91.29}, "sites": [["Ir", "2e", 0.0054, 0.25, 0.2412], ["Te", "2e", 0.782, 0.25, 0.9192], ["I", "2e", 0.2407, 0.25, 0.5863]], "relaxed_in": "r²SCAN+rVV10", "starting_structure": "a calculated one from the Alexandria database"}, "ground_state": {"method": "r²SCAN+rVV10", "program": "dft", "energy_above_hull_meV_per_atom": 57, "magnetic_order": "none"}, "notes_on_the_results": {"notes": ["The parameters are for atoms at rest. Velocities are for the γ ray of 73 keV. The splitting has the sign of eQVzz, for the ground level's tabulated quadrupole moment Q of +751 mb (Stone, IAEA, INDC(NDS)-0833, 2021).", "By Löwdin's projections in the DFT code, Ir's d orbitals hold 8.14 electrons, and dxy + dx²−y² − (dxz + dyz)/2 − dz² is −0.04, with z along the axis of Vzz. These counts move charge from anions to cations, so they compare only between sites with like neighbours, and to about 0.03 electron. A positive imbalance makes Vzz more positive, but uneven p orbitals, which aren't counted, often outweigh it.", "The isomer shift is against Ir metal, from the density at the nucleus by a straight line that is fitted to the measured shifts of 7 sites. So few sites make the known error itself unsure, and five of them are complex ions, which we calculated in salts of our own choice.", "The remaining notes are on the crystal's structure and ground state.", "In our tests on compounds of Rh, Ir, Pd, Pt or Au with oxygen or a halogen, so narrow a gap in r²SCAN+rVV10 was typically 45 to 65% narrower than HSE06's, which may itself be too wide."]}, "run_times": {"this_property": ["r²SCAN+rVV10 single point with electric field gradients (6 atoms, 216 k-points): 47 s on 4 vCPUs (Intel Xeon).", "r²SCAN+rVV10 single point (6 atoms, 216 k-points): 27 s on 4 vCPUs (Intel Xeon).", "Together these used 4.9 vCPU-minutes."]}}